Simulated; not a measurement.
{"material": "amorphous Bi₅₈Pb₂₁Te₂₁ oxide", "family": "optical oxide films and glasses", "design": {"base": "Bi", "second": "Te", "second_percent": 21, "third": "Pb", "third_percent": 21, "fourth": null, "fourth_percent": 0}, "nominal_atomic_percent": {"Bi": 23.2, "O": 60.0, "Pb": 8.4, "Te": 8.4}, "method": "One cell of this glass, which learned potentials quenched from the melt and DFT then relaxed. One cell's values scatter about the glass's. Springs kept the hot anions from pairing. So fast a quench leaves more disorder than a real glass has, and the composition may really crystallise or unmix. VASP then calculated the cells in r²SCAN+rVV10 at one k-point, without spin. A cell counts as relaxed if no force is over 0.15 eV/Å. A learned potential proposes how the ions follow a strain or a field, and directions in which it slides are pinned. That can leave one cell's modulus a fifth too high. The moduli are Voigt's averages, an upper bound. Neighbours are counted within 1.32 times the cation's usual distance to its three nearest anions, and their means are over the cations. The mean bond length averages each kind of bond's median. The formation energy is from the elements' crystals and molecules, whose runs had their own cutoff and k-meshes, with no correction. The electrons' responses are plain r²SCAN's. ε∞ and the Born charges are from our DFT code, by perturbation theory on a 3×3×3 mesh, and the ions' part of κ from its r²SCAN+rVV10 forces at one k-point. For the charges and the ions' part, our DFT code first relaxed each cell's atoms and volume again, in r²SCAN+rVV10. ε∞, the other values and any relaxed structure shown are of the cells as VASP had relaxed them. The spectrum is VASP's, of independent electrons on a 2×2×2 mesh, with the empty bands raised by HSE06's shift. Tauc's line is fitted where α is 30,000 to 200,000 per cm, and no gap is given where it ends well below the cells' lowest transitions. The index is at 633 nm, from our DFT code's ε∞, with that spectrum's dispersion.", "check_against_measurements": {"summary": "Against measurements on dense films and bulk glasses of oxides and oxynitrides, this method's mean error, and its root-mean-square error in a change, were: density 1% low and 5% (45 cases); Young's modulus 18% low and 21% (29 cases); index 1% high and 3% (34 cases); dielectric constant κ 3% low and 37% (76 cases); Tauc gap 13% low and 23% (31 cases, and 1 with no value). Over amorphous materials of all sorts, they were 1% high and 2% for 50 bond lengths, and 1% high and 13% for 53 coordination numbers. No formation energy or thermal conductivity was compared. Those cases had ε∞, the Born charges and the forces from VASP, so the index and κ with our DFT code's haven't been compared with measurements.", "properties": {"density": {"bar": "met", "least_change_taken_as_resolved": "12%"}, "Young's modulus": {"bar": "missed, with an error in a change of 21% (23% among films), against a bar of 11% and 64% for predicting no change", "least_change_taken_as_resolved": "26%"}, "refractive index": {"bar": "missed, with an error in a change of 4.1% among films, against a bar of 3.5% and 19% for predicting no change", "least_change_taken_as_resolved": "7%"}, "dielectric constant κ": {"bar": "missed, with an error in a change of 37% (45% among films), against a bar of 15% and 90% for predicting no change", "least_change_taken_as_resolved": "57%"}, "Tauc gap": {"bar": "missed, with an error in a change of 23%, against a bar of 9% and 39% for predicting no change", "least_change_taken_as_resolved": "26%"}, "mean bond length": {"bar": "missed, with an error in a change of 2.7% among films, against a bar of 2% and 22% for predicting no change", "least_change_taken_as_resolved": "4%"}, "mean coordination number": {"bar": "missed, with an error in a change of 13% (15% among films), against a bar of 10% and 69% for predicting no change", "least_change_taken_as_resolved": "17%"}}}, "atoms_in_the_cell": {"Bi": 24, "O": 61, "Pb": 9, "Te": 8}, "density_g_per_cm3": 7.988, "youngs_modulus_gpa": null, "mean_coordination": 4.707, "mean_bond_length_angstrom": 2.277, "formation_energy_ev_per_atom": -1.255, "static_dielectric_constant": 24.022, "refractive_index": 2.362, "tauc_gap_ev": 3.022, "bulk_modulus_gpa": null, "shear_modulus_gpa": null, "electronic_dielectric_constant": 5.157, "hse06_gap_between_levels_at_gamma_ev": 3.189, "failures": [], "structure_from_the_learned_potential": {"cubic_cell_side_angstrom": 12.48, "positions_angstrom": {"Bi": [[12.157, 0.588, 4.074], [3.961, 0.4, 6.512], [10.873, 6.475, 11.754], [12.314, 7.98, 5.504], [10.599, 2.805, 1.709], [5.079, 2.178, 12.137], [2.244, 4.8, 4.956], [10.577, 2.441, 10.157], [1.415, 3.796, 11.474], [0.831, 6.627, 2.042], [6.917, 11.824, 8.939], [3.351, 8.142, 4.969], [8.251, 0.48, 0.302], [8.513, 0.802, 3.94], [9.725, 0.543, 7.192], [1.286, 9.023, 11.582], [7.538, 3.482, 7.753], [7.186, 6.595, 5.284], [4.117, 6.611, 10.679], [3.775, 3.534, 8.717], [5.503, 11.816, 2.6], [7.812, 8.641, 11.833], [0.489, 11.063, 6.955], [10.367, 4.087, 5.3]], "O": [[3.363, 1.404, 8.236], [11.466, 6.338, 6.919], [4.603, 6.72, 8.696], [5.042, 3.99, 0.92], [7.599, 11.777, 2.707], [7.565, 3.509, 5.325], [11.779, 1.1, 6.279], [0.339, 7.181, 12.117], [2.711, 5.088, 10.09], [2.053, 4.022, 7.536], [2.532, 9.022, 0.794], [0.833, 8.982, 7.149], [11.884, 1.133, 1.801], [11.745, 4.888, 9.213], [7.149, 2.648, 11.815], [5.148, 11.607, 7.887], [9.854, 8.174, 12.341], [5.632, 4.533, 10.55], [8.333, 9.779, 10.216], [7.878, 11.09, 6.893], [7.423, 6.846, 10.701], [2.744, 2.508, 10.432], [1.294, 4.765, 3.0], [10.485, 10.865, 7.15], [2.751, 5.721, 0.888], [5.589, 10.408, 0.975], [2.497, 2.92, 0.745], [0.322, 10.986, 4.876], [7.618, 1.249, 8.216], [8.398, 4.217, 9.831], [10.286, 12.029, 3.866], [5.662, 12.37, 10.903], [9.211, 6.735, 4.75], [1.488, 8.447, 3.899], [12.266, 10.499, 1.759], [9.402, 4.656, 3.023], [2.671, 11.251, 6.888], [10.578, 2.379, 3.956], [7.22, 8.583, 5.951], [7.495, 5.874, 7.208], [3.723, 6.252, 4.181], [5.193, 9.566, 10.835], [4.249, 9.184, 3.387], [2.464, 8.006, 10.224], [0.054, 3.73, 5.783], [9.794, 11.498, 0.678], [4.92, 3.093, 6.223], [0.079, 2.193, 10.859], [1.454, 6.571, 5.827], [9.308, 8.577, 7.766], [6.051, 1.336, 4.269], [11.611, 6.447, 3.769], [9.591, 3.193, 7.208], [10.57, 0.585, 9.108], [3.026, 11.129, 10.189], [5.667, 0.907, 1.237], [8.754, 1.713, 2.009], [11.278, 5.826, 1.355], [1.912, 1.64, 5.793], [9.994, 1.625, 12.077], [11.112, 7.474, 9.575]], "Pb": [[4.61, 8.316, 1.435], [6.751, 7.637, 8.555], [11.86, 12.179, 0.135], [3.726, 9.78, 8.447], [1.721, 10.451, 2.835], [1.317, 6.324, 8.377], [1.751, 0.576, 9.653], [10.162, 10.199, 2.429], [10.421, 9.77, 9.419]], "Te": [[0.715, 2.422, 7.001], [5.838, 3.164, 4.602], [10.442, 6.048, 8.462], [9.928, 6.443, 2.866], [7.33, 4.608, 11.34], [3.372, 4.213, 1.844], [8.939, 9.664, 6.253], [4.457, 11.09, 11.654]]}}, "structure_relaxed_by_dft": {"cubic_cell_side_angstrom": 12.266, "positions_angstrom": {"Bi": [[12.049, 0.625, 3.953], [3.992, 0.451, 6.411], [10.623, 6.326, 11.503], [12.053, 7.856, 5.384], [10.382, 2.737, 1.598], [4.875, 2.133, 11.96], [2.274, 4.662, 4.944], [10.318, 2.406, 9.933], [1.342, 3.789, 11.354], [0.822, 6.546, 1.99], [6.836, 11.629, 8.909], [3.263, 8.024, 4.97], [7.968, 0.387, 0.351], [8.461, 0.695, 3.892], [9.535, 0.533, 7.056], [1.153, 8.919, 11.458], [7.364, 3.465, 7.658], [6.947, 6.521, 5.122], [4.028, 6.602, 10.567], [3.755, 3.65, 8.611], [5.4, 11.53, 2.682], [7.64, 8.595, 11.687], [0.505, 10.921, 6.827], [10.109, 4.042, 5.178]], "O": [[3.523, 1.448, 8.185], [11.255, 6.143, 6.755], [4.444, 6.544, 8.524], [5.027, 3.953, 0.966], [7.516, 11.49, 2.579], [7.614, 3.324, 5.261], [11.626, 1.071, 6.186], [0.343, 6.964, 11.854], [2.591, 5.073, 9.989], [2.016, 4.03, 7.379], [2.522, 8.744, 0.802], [0.86, 8.811, 7.047], [11.708, 1.066, 1.687], [11.453, 4.729, 9.118], [6.988, 2.568, 11.588], [5.103, 11.37, 7.806], [9.718, 8.102, 12.113], [5.465, 4.474, 10.436], [8.139, 9.615, 9.955], [7.775, 10.949, 6.815], [7.192, 6.763, 10.636], [2.719, 2.537, 10.31], [1.347, 4.65, 2.893], [10.336, 10.635, 6.905], [2.826, 5.698, 0.93], [5.496, 10.171, 0.981], [2.532, 2.887, 0.803], [0.384, 10.804, 4.739], [7.536, 1.274, 8.126], [8.224, 4.219, 9.738], [10.241, 11.75, 3.682], [5.526, 12.098, 10.83], [8.999, 6.656, 4.639], [1.447, 8.306, 3.788], [12.182, 10.107, 1.437], [9.146, 4.558, 2.956], [2.684, 11.076, 6.729], [10.364, 2.276, 3.872], [6.968, 8.496, 5.834], [7.311, 5.79, 7.043], [3.763, 6.17, 4.111], [5.069, 9.324, 10.722], [4.163, 9.089, 3.352], [2.366, 7.952, 10.029], [0.081, 3.645, 5.563], [9.585, 11.19, 0.56], [4.891, 3.277, 5.9], [0.034, 2.167, 10.701], [1.463, 6.492, 5.695], [9.135, 8.394, 7.545], [5.989, 1.281, 4.216], [11.372, 6.329, 3.693], [9.476, 3.237, 7.224], [10.374, 0.462, 8.986], [2.911, 10.914, 10.089], [5.455, 0.849, 1.301], [8.52, 1.693, 1.99], [11.034, 5.672, 1.319], [1.956, 1.626, 5.809], [9.762, 1.552, 11.882], [10.936, 7.312, 9.355]], "Pb": [[4.568, 8.005, 1.522], [6.59, 7.545, 8.417], [11.58, 12.026, 12.178], [3.646, 9.586, 8.314], [1.766, 10.283, 2.678], [1.28, 6.422, 8.295], [1.791, 0.622, 9.454], [10.123, 9.892, 2.252], [10.262, 9.61, 9.21]], "Te": [[0.683, 2.453, 6.907], [5.932, 3.138, 4.368], [10.208, 5.88, 8.278], [9.699, 6.33, 2.763], [7.146, 4.521, 11.257], [3.365, 4.179, 1.916], [8.753, 9.51, 6.075], [4.323, 10.829, 11.576]]}}, "notes_on_the_results": {"why_null": "Values of youngs_modulus_gpa, bulk_modulus_gpa and shear_modulus_gpa that aren't known to be sound are left out."}, "run_times": ["r²SCAN response to a field in our DFT code, 8 runs (102 to 105 atoms): 45 to 51 s each on one H100.", "r²SCAN+rVV10 relaxation in our DFT code, 4 runs (102 to 105 atoms): 137 to 541 s each on 8 vCPUs (AMD EPYC, Intel Xeon).", "r²SCAN+rVV10 force constants in our DFT code, along moves proposed by the learned potential PET-MAD-S 1.6, 4 runs (102 to 105 atoms): 169 to 464 s each on 8 vCPUs (AMD EPYC, Intel Xeon)."]}